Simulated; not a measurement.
{"formula": "Ti2Rh2In", "space_group": "P4/mbm", "property": "optical response and colour of a metal", "method": {"name": "r²SCAN", "program": "dft", "known_error": "In our tests on 21 metals, its reflectance near 633 nm missed the measured one by 4 percentage points in the median, but by 19 to 28 in copper, TiN and AuAl₂, and in an earlier test by 38 in VN."}, "notes": ["The spectrum is that of independent particles, without local fields or spin–orbit coupling. The free electrons' damping isn't calculated, but taken as 0.1 eV. The transitions between bands are smeared by 0.1 eV, and their lifetimes, which would smooth peaks and dips, are left out.", "A reflectance is a flat surface's at normal incidence, and the colour is that of its mirror reflection in daylight. They and ε are means over polarisations. The film is free-standing and has that mean ε, and the sunlight is AM1.5G. The sphere is far smaller than the wavelength, and a value for a range is a mean over photon energy.", "The lowest plasmon is taken as the first energy at which ε₁ rises through zero with an ε₂ under 2, or under 5 if that zero is sharp. The strongest peak of energy loss can lie far higher. Over 8 eV ε₁ often grazes zero, so the plasmon can be many eV wide, and another zero could have counted. Its energy hasn't been tested against measurement."], "structure": {"cell": {"a": 7.385, "c": 2.983}, "sites": [["Ti", "4g", 0.1613, 0.6613, 0], ["Rh", "4h", 0.3665, 0.8665, 0.5], ["In", "2b", 0, 0, 0.5]], "relaxed_in": "r²SCAN", "starting_structure": "a calculated one from the Open Quantum Materials Database"}, "values": {"unscreened_plasma_energy_of_free_electrons_eV": 3.69, "least_unscreened_plasma_energy_over_polarisations_eV": 3.51, "polarisation_of_plasmon_and_onset": "along c", "lowest_plasmon_eV": 12.03, "interband_onset_eV": null, "reflectance_percent": {"450 nm": 53, "550 nm": 59, "633 nm": 58, "650 nm": 58}, "permittivity_at_633_nm": {"ε1": 3.8, "ε2": 30}, "interband_ε2": {"0.5 eV": 65, "0.75 eV": 47, "1 eV": 36, "1.25 eV": 26, "1.5 eV": 28, "2 eV": 29, "3 eV": 18, "5 eV": 12}, "colour_CIELAB": {"L*": 81, "a*": -1, "b*": 5, "C*": 5}, "sunlight_absorbed_by_an_opaque_piece_percent": 41, "daylight_through_a_10_nm_film_percent": 16, "width_of_hyperbolic_range_eV": 0.0, "absorption_of_a_small_sphere_in_water_um2_per_um3": {"400 to 700 nm": 11, "700 to 1350 nm": 4.3}, "mean_interband_ε2_from_800_to_2500_nm": 38}, "ground_state": {"method": "r²SCAN", "program": "dft", "energy_above_hull_meV_per_atom": 24, "magnetic_order": "none"}, "notes_on_the_results": {"notes": ["The free electrons' plasma energy is 3.69 eV (3.5 across c and 4.0 along c). The plasmon is given for light polarised along c, where the crystal conducts best. That polarisation's ε₁ first rises through zero at 1.13 eV, but with an ε₂ of 32 that is too damped to count as a plasmon. The lowest zero that is sharp, or has little loss, is the plasmon at 12.03 eV.", "Up to 8 eV, the mean ε₂ of the transitions between bands has a local peak of 22 at 3.6 eV. For light polarised along c, the ε₂ of the transitions between bands is already over 1 at 0.3 eV, the lowest energy that is looked at, so no onset is given. A clear window, in which it stays under 1 just above the plasmon, is looked for only where the plasmon lies under 5 eV.", "The absorption of a small sphere of it in water has no strong, clear peak between 0.5 and 5 eV, but rises to 41 μm² per μm³ by 5 eV. The sphere's plasmon needs ε₁ near −3.5 and a small ε₂.", "From 2.52 eV to 3.22 eV, ε₁ is negative for one polarisation and positive for another, and that is the widest of several such stretches. But to count as hyperbolic it has to be larger in size than ε₂ in both, and no such range is 0.05 eV wide. Within that stretch it comes nearest at 2.80 eV, where ε is 2.0 + 19i across c and −3.0 + 19i along c."]}, "run_times": {"this_property": ["r²SCAN single point with independent-particle optics (10 atoms, 400 k-points, 200-point k-mesh for the optics, 161 bands, k·p interpolation between the k-points): 99 s on 4 vCPUs (AMD EPYC)."]}}